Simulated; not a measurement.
{"formula": "LiMoF4", "space_group": "P2_1/c", "property": "magnetic ordering temperature, exchange couplings and magnons", "method": {"name": "r²SCAN+U (U = 2.7 eV on Mo) fit to collinear orders' energies, with a classical Monte Carlo", "program": "The DFT code and UppASD 6.0.2", "known_error": "On oxides and fluorides with a U it was mostly too low, and came within a quarter of the measured ordering temperature for 7 of 9 in our first test but only 1 of 11 in a second, where it gave 0.1 to 2 times the measured one, and it was far too high for a ferromagnetic iodide."}, "notes": ["These values belong to the calculated collinear order, which may well not be the real one, and another order would have others.", "The couplings are from the energies of collinear orders, with the relaxed crystal held. 21 runs were made, in cells of up to 24 atoms. The k-meshes have 32 to 64 points.", "The magnons are from linear spin-wave theory without anisotropy.", "The Curie–Weiss temperature is much rougher than an ordering temperature, and can have the wrong sign where couplings compete.", "A coupling's neighbours are the number of such pairs that an atom of its first site has, on average.", "With the same couplings, quantum spins S would have mean-field and Curie–Weiss temperatures (S + 1)/S times as large as these classical ones.", "With a U the couplings and magnons may still be too strong. Classical spins order too low, which can hide that in the temperature.", "The remaining notes are on the crystal's structure and ground state.", "The gap in r²SCAN+U may be too narrow, but a U on Mo or W can also open a gap in a crystal that is really a metal.", "r²SCAN+U can choose the wrong magnetic order, or give one to a crystal that really has none."], "values": {"neel_temperature_K": 3.6, "mean_field_temperature_K": 5.8, "curie_weiss_temperature_K": -5.2, "model_keeps_the_order": true, "magnon_bandwidth_meV": 1.1, "fastest_magnon_speed_km_per_s": 0.38, "slowest_magnon_speed_km_per_s": 0.18, "mean_spins_with_what_they_induce_μB": {"Mo": 3.0}, "chief_couplings": [{"pair": "Mo–Mo", "distance_Å": 3.77, "neighbours": 4, "spins": "opposed", "J_meV": -0.33}, {"pair": "Mo–Mo", "distance_Å": 4.79, "neighbours": 2, "spins": "parallel", "J_meV": 0.06}, {"pair": "Mo–Mo", "distance_Å": 5.63, "neighbours": 2, "spins": "parallel", "J_meV": 0.01}, {"pair": "Mo–Mo", "distance_Å": 5.74, "neighbours": 4, "spins": "opposed", "J_meV": -0.02}, {"pair": "Mo–Mo", "distance_Å": 5.81, "neighbours": 2, "spins": "parallel", "J_meV": 0.0}, {"pair": "Mo–Mo", "distance_Å": 6.3, "neighbours": 2, "spins": "parallel", "J_meV": -0.01}, {"pair": "Mo–Mo", "distance_Å": 7.53, "neighbours": 2, "spins": "parallel", "J_meV": -0.02}]}, "structure": {"cell": {"a": 5.63, "b": 4.789, "c": 5.815, "beta": 113.26}, "sites": [["Li", "2a", 0, 0, 0], ["Mo", "2d", 0.5, 0, 0.5], ["F", "4e", 0.1631, 0.2165, 0.3411], ["F", "4e", 0.3389, 0.7029, 0.6555]], "relaxed_in": "r²SCAN+U (U = 2.7 eV on Mo)", "starting_structure": "a calculated one from the Alexandria database"}, "ground_state": {"method": "r²SCAN+U", "program": "dft", "energy_above_hull_meV_per_atom": 15, "magnetic_order": "antiferromagnetic"}, "notes_on_the_results": {"notes": ["They are fitted to E = −Σ J e·e over pairs of unit vectors, so a positive J favours parallel spins. There are 8 couplings, out to 7.5 Å, which take in those of longer bonds. Of the couplings, 1 is too small to tell from none, and taken as none. The fit has no separate term for 2 bonds within that reach, the shortest at 7.39 Å, so their couplings are either missing or taken in by others. The fit misses the energies by 0.00 meV per spin, where those energies span 1.4 meV per spin.", "All of one atom's couplings add up to: Mo +1.49 meV. In such a sum each counts as positive where it favours this order. In the model, parallel spins lie 1.4 meV per spin above this order, with the structure held.", "In the model this order is stable against every small turn, so no spiral, canting or other order lies lower."]}, "run_times": {"this_property": ["r²SCAN+U single point, 15 runs (spin-polarised): from 8 s to 34 s (both of those: 24 atoms, 36 k-points) on 4 vCPUs, summing to 6.0 min.", "r²SCAN+U single point, 6 runs (24 atoms, spin-polarised): from 9 s (32 k-points) to 14 s (36 k-points) on 16 vCPUs (Intel Xeon), summing to 70 s.", "UppASD, classical Heisenberg Monte Carlo temperature scan with the model's ground state and spin waves (2 spins and 18 couplings per cell, supercells of some thousands of spins): 18 s on 16 vCPUs (AMD EPYC).", "Together these used 47 vCPU-minutes."]}}